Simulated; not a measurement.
{"property": "formation energy and charge levels of a defect in a 2D semiconductor or insulator", "host": "monolayer SnS₂ (1T)", "formula": "SnS2", "defect": "Ga on a site of Sn beside an adatom of H", "symbol": "Ga_Sn–H_ad", "series": ["Atoms on a site of Sn, beside an adatom of H, in monolayer SnS₂, with what is put in changing", "Monolayers with Ga on the site of a cation beside H as an adatom, with the host changing"], "method": "Plane-wave PAW DFT in our DFT code, on a free-standing monolayer that repeats only in its plane, with no symmetry and no vibrations. r²SCAN+rVV10 made 111 rough relaxations in a cell of 36 sites at one k-point, from different sites, remade bonds, random moves and net spins, and from the lowest neutral shapes among 120 relaxations in a learned potential. The search had no starts from the learned potential PET-MAD. In 3,051 other cases its starts gave a neutral form over 0.1 eV (4% of a typical gap) below the other first starts' in 1.0%, and such a form of another defect in 2.4%. That test covered only neutral states. r²SCAN+rVV10 relaxed the lowest few at each charge in the main cell of 108 sites at Γ, and HSE06, which has no dispersion here, relaxed the lowest few of those, and each charge's shape at the next. r²SCAN+rVV10 also tried HSE06's lowest. rev-vdW-DF2 relaxed only r²SCAN+rVV10's lowest, or failing that HSE06's. Each of these three functionals has its own lattice, which is held. Forces were brought under 0.025 eV/Å. The charges from −2 to +2 were tried. The screened hybrid is a single point on HSE06's structure. It is r²SCAN with a share of exact exchange that follows the sheet's calculated screening, from 13% at short range to 100% at long range. Spin–orbit coupling is only in the values that name it, which are single points with any moment along the normal. Each listed charge's lowest state in the main cell was tested by our DFT code's search for lower electronic states. A charged cell is corrected to a lone defect by our own form of the dielectric-slab correction (after Komsa and others, Phys. Rev. X 4, 031044), with r²SCAN+rVV10's static polarisabilities and the far atoms' potentials.", "lab_check_and_known_error": "This kind missed its lab check for levels, sites and ionisation energies, and passed it for the type of doping. The levels were measured by tunnelling in Mo and W dichalcogenides on substrates, while these sheets are free, and are themselves uncertain by 0.1 to 0.35 eV. With spin–orbit shifts added, HSE06's one-electron levels missed 21 measured depths by 0.30 eV on average (14% of the gap, against a mark of 10%), mostly by being shallower, and ordered 87% of clearly different pairs rightly. Its charge transition levels missed 12 by 0.29 eV (15%), the screened hybrid's by 0.27 (14%), and both ordered only 55% rightly. HSE06 had the measured type of doping in 24 of 26 cases, and the site, shape or spin in 10 of 14, some of them measured on thicker crystals, and two hosts' ionisation energies missed by 3% on average. Before doubtful measurements were set aside those were 25 of 29, 10 of 15 and, for three hosts, 6%. No formation energy was checked against a measurement. In r²SCAN+rVV10, and mostly in Mo and W dichalcogenides, a cell about twice as large moved formation energies and levels by 0.02 eV on average (under 1% of the mean energy or gap), though a shallow carrier's can move by 0.2. In that functional VASP repeated 49 formation energies to 0.02 eV on average (0.7% of their mean size), and 99 levels to under 0.01 eV (0.3% of the gap). In 59 cases from across this kind, a search with three times the starts found an HSE06 state that was over 0.1 eV lower (4% of a typical gap) at 10 of 195 charges, by up to 0.85 eV, though at none in a Mo or W dichalcogenide.", "definitions": "A defect counts as named while its guests stay near their sites and no other atom leaves its own by most of a bond. Other defects of the same atoms, such as swaps, weren't searched in full. Charge transition levels are thermodynamic, between the lowest shapes and spins found at each charge, and include the weakly screened energy of charging a sheet in vacuum. Of the band gaps, only the screened hybrid's and G₀W₀'s have that energy too, so a level just beyond another method's edge (a negative depth) can be inside a free sheet's gap. The screened hybrid's depths can be a few tenths of an eV too large, as its gap is mostly wider than G₀W₀'s and lacks spin–orbit coupling. A substrate or a dielectric would narrow the gap, and make donors and acceptors shallower. A carrier spreads over the cell if its mean weight on the outer half of the atoms is over 60% of that on all. A charge that is only such a carrier isn't counted, and a method that doesn't hold a charge has no value for its levels. A defect that is positive at mid-gap acts as a donor, and one that is negative as an acceptor, while a neutral one may still be a deep trap. There two charges are given where a level lies within 0.1 eV, and a neutral defect's spread carrier counts as given up. The screening length is 2π times the in-plane polarisability. One-electron levels are Kohn–Sham eigenvalues above that method's valence band, aligned by the far atoms with no charge correction. They're among the ten bands on either side of the last filled one, less those that spread over the cell. Without spin or spin–orbit coupling each holds two electrons. HSE06's solid reservoirs have r²SCAN+rVV10's cells, which are scaled to its own minimum unless they hold layers, chains or molecules. In a limit that is rich in one of the host's elements, the monolayer sets the other's, and no further compound is considered. A method in which the monolayer is unstable against its elements has no such limits. Heights count from the bent sheet, and nearest atoms are in Å from the defect's middle, with z along the normal. Moments are Hirshfeld's. A small v is a vacancy.", "notes": [], "host_values": {"lattice_constants_Å": {"HSE06": [3.66], "r²SCAN+rVV10": [3.655], "rev-vdW-DF2": [3.683]}, "bonds_in_HSE06_Å": {"Sn–S": [2.56]}, "band_gap_eV": {"HSE06": 2.52, "screened hybrid": 3.58, "r²SCAN+rVV10": 1.95, "rev-vdW-DF2": 1.48, "r²SCAN+rVV10 with spin–orbit coupling": 1.96, "G₀W₀ from r²SCAN, on HSE06's structure": 3.38}, "valence_band_from_the_vacuum_eV": {"HSE06": -7.44, "screened hybrid": -8.03, "r²SCAN+rVV10": -7.11, "rev-vdW-DF2": -6.95, "r²SCAN+rVV10 with spin–orbit coupling": -7.11}, "static_screening_length_in_r²SCAN+rVV10_Å": 46.2, "carriers_trapped_by_the_perfect_sheet": {"about": "In the same cells and methods, the sheet with no defect was searched for a pair of holes or of electrons that traps itself, from joined atoms and broken bonds, and in HSE06 for a single carrier, from a few distortions. A positive depth means that they are lower trapped than in the band, and a negative one that the state is metastable. No barrier to trapping was calculated, and none of this was checked against a measurement.", "states": [{"carriers": "two holes", "structure_in_HSE06": "Of the host's atoms, these have drawn together: S–S from 3.66 to 2.11 Å. Of the host's atoms, these have drawn apart: S–Sn from 2.56 to 3.73 Å and S–Sn from 2.56 to 3.74 Å. The sheet bends by 0.2 Å across the cell.", "transition": "(+2/0)", "above_the_valence_band_eV": {"HSE06": 0.08, "screened hybrid": 0.51, "r²SCAN+rVV10": -0.37}}]}, "formation_energy_eV_per_formula_unit": {"HSE06": -1.36, "r²SCAN+rVV10": -1.38, "rev-vdW-DF2": -1.11}}, "formation_energy_when_neutral_eV": {"from solid Ga (Cmce), H₂ gas and α-Sn": {"HSE06": -0.36, "r²SCAN+rVV10": -0.2, "rev-vdW-DF2": -0.19}, "on the two limits": "They are lower bounds, since a guest's own compounds with the host's elements may form first, which can raise them by several eV.", "Sn-rich, with Ga from solid Ga (Cmce) and H from H₂ gas": {"HSE06": -0.36, "r²SCAN+rVV10": -0.2, "rev-vdW-DF2": -0.19}, "S-rich, with Ga from solid Ga (Cmce) and H from H₂ gas": {"HSE06": -1.72, "r²SCAN+rVV10": -1.58, "rev-vdW-DF2": -1.3}}, "energy_to_part_it_into_its_two_neutral_defects_eV": {"HSE06": 2.39, "r²SCAN+rVV10": 2.25, "rev-vdW-DF2": 1.82}, "charge_with_the_Fermi_level_at_mid_gap": {"HSE06": "0", "screened hybrid": "0", "r²SCAN+rVV10": "0", "rev-vdW-DF2": "0"}, "charges_stable_within_the_gap": {"HSE06": [2, 0], "screened hybrid": [2, 0]}, "charge_transition_levels": [{"transition": "(+2/+1)", "from_the_vacuum_eV": {"HSE06": -6.39, "screened hybrid": -6.6, "r²SCAN+rVV10": -6.69, "rev-vdW-DF2": -6.58, "r²SCAN+rVV10 with spin–orbit coupling": -6.68}, "above_the_valence_band_eV": {"HSE06": 1.05, "screened hybrid": 1.43, "r²SCAN+rVV10": 0.43, "rev-vdW-DF2": 0.37, "r²SCAN+rVV10 with spin–orbit coupling": 0.43}, "below_the_conduction_band_eV": {"HSE06": 1.47, "screened hybrid": 2.16, "r²SCAN+rVV10": 1.53, "rev-vdW-DF2": 1.12, "r²SCAN+rVV10 with spin–orbit coupling": 1.53}, "notes_on_the_results": {"caution": ["In HSE06 the charge +1 is never the lowest (negative U)."]}}, {"transition": "(+1/0)", "caution": "Some of these results are doubtful; see the notes after them.", "from_the_vacuum_eV": {"HSE06": -7.24, "screened hybrid": -7.31, "r²SCAN+rVV10": -7.2, "rev-vdW-DF2": -7.12, "r²SCAN+rVV10 with spin–orbit coupling": -7.2}, "above_the_valence_band_eV": {"HSE06": 0.2, "screened hybrid": 0.72, "r²SCAN+rVV10": -0.09, "rev-vdW-DF2": -0.18, "r²SCAN+rVV10 with spin–orbit coupling": -0.09}, "below_the_conduction_band_eV": {"HSE06": 2.32, "screened hybrid": 2.87, "r²SCAN+rVV10": 2.04, "rev-vdW-DF2": 1.66, "r²SCAN+rVV10 with spin–orbit coupling": 2.05}, "notes_on_the_results": {"caution": ["In HSE06 the perfect sheet's own level for trapped holes is deeper than this one or within 0.2 eV of it, so in this step the defect holds them little better, if at all. In HSE06 the charge +1 is never the lowest (negative U)."]}}, {"transition": "(0/-1)", "caution": "Some of these results are doubtful; see the notes after them.", "from_the_vacuum_eV": {"HSE06": -4.32, "screened hybrid": -4.36, "r²SCAN+rVV10": -4.43, "r²SCAN+rVV10 with spin–orbit coupling": -4.42}, "above_the_valence_band_eV": {"HSE06": 3.12, "screened hybrid": 3.66, "r²SCAN+rVV10": 2.69, "r²SCAN+rVV10 with spin–orbit coupling": 2.69}, "below_the_conduction_band_eV": {"HSE06": -0.6, "screened hybrid": -0.08, "r²SCAN+rVV10": -0.73, "r²SCAN+rVV10 with spin–orbit coupling": -0.73}, "notes_on_the_results": {"caution": ["At the charge -1 the carrier is lower when spread over the cell in r²SCAN+rVV10, where a higher state that holds it is counted. In HSE06 the charge -1 is never the lowest (negative U)."]}}, {"transition": "(-1/-2)", "caution": "Some of these results are doubtful; see the notes after them.", "from_the_vacuum_eV": {"HSE06": -4.4, "screened hybrid": -4.39, "r²SCAN+rVV10": -4.42, "r²SCAN+rVV10 with spin–orbit coupling": -4.42}, "above_the_valence_band_eV": {"HSE06": 3.05, "screened hybrid": 3.63, "r²SCAN+rVV10": 2.69, "r²SCAN+rVV10 with spin–orbit coupling": 2.69}, "below_the_conduction_band_eV": {"HSE06": -0.52, "screened hybrid": -0.05, "r²SCAN+rVV10": -0.74, "r²SCAN+rVV10 with spin–orbit coupling": -0.74}, "notes_on_the_results": {"caution": ["At the charge -1 the carrier is lower when spread over the cell in r²SCAN+rVV10, where a higher state that holds it is counted. At the charge -2 the carrier is lower when spread over the cell in r²SCAN+rVV10, where a higher state that holds it is counted. In HSE06 the charge -1 is never the lowest (negative U)."]}}, {"transition": "(+2/0)", "from_the_vacuum_eV": {"HSE06": -6.82, "screened hybrid": -6.95, "r²SCAN+rVV10": -6.95, "rev-vdW-DF2": -6.85, "r²SCAN+rVV10 with spin–orbit coupling": -6.94}, "above_the_valence_band_eV": {"HSE06": 0.63, "screened hybrid": 1.07, "r²SCAN+rVV10": 0.17, "rev-vdW-DF2": 0.09, "r²SCAN+rVV10 with spin–orbit coupling": 0.17}, "below_the_conduction_band_eV": {"HSE06": 1.9, "screened hybrid": 2.51, "r²SCAN+rVV10": 1.79, "rev-vdW-DF2": 1.39, "r²SCAN+rVV10 with spin–orbit coupling": 1.79}}, {"transition": "(0/-2)", "caution": "Some of these results are doubtful; see the notes after them.", "from_the_vacuum_eV": {"HSE06": -4.36, "screened hybrid": -4.38, "r²SCAN+rVV10": -4.42, "rev-vdW-DF2": -4.71, "r²SCAN+rVV10 with spin–orbit coupling": -4.42}, "above_the_valence_band_eV": {"HSE06": 3.08, "screened hybrid": 3.65, "r²SCAN+rVV10": 2.69, "rev-vdW-DF2": 2.23, "r²SCAN+rVV10 with spin–orbit coupling": 2.69}, "below_the_conduction_band_eV": {"HSE06": -0.56, "screened hybrid": -0.06, "r²SCAN+rVV10": -0.74, "rev-vdW-DF2": -0.75, "r²SCAN+rVV10 with spin–orbit coupling": -0.73}, "notes_on_the_results": {"caution": ["At the charge -2 the carrier is lower when spread over the cell in r²SCAN+rVV10, where a higher state that holds it is counted."]}}], "agreement_of_the_methods": "HSE06, r²SCAN+rVV10 and rev-vdW-DF2 agree on the sign of the formation energy from the elements, and span 0.17 eV, or 47% of the largest. HSE06, screened hybrid, r²SCAN+rVV10 and rev-vdW-DF2 agree on its charge at mid-gap. From the vacuum, the 4 functionals' (+2/+1) levels span 0.30 eV, or 12% of HSE06's gap. From the vacuum, the 4 functionals' (+1/0) levels span 0.19 eV, or 8% of HSE06's gap. From the vacuum, the 3 functionals' (0/-1) levels span 0.11 eV, or 4% of HSE06's gap. From the vacuum, the 3 functionals' (-1/-2) levels span 0.03 eV, or 1% of HSE06's gap. From the vacuum, the 4 functionals' (+2/0) levels span 0.13 eV, or 5% of HSE06's gap. From the vacuum, the 4 functionals' (0/-2) levels span 0.35 eV, or 14% of HSE06's gap.", "states": [{"charge": 2, "method": "HSE06", "net_spin_μB": 0, "structure": "One S lies 1.60 Å along the normal and 0.66 Å sideways from a site of Sn, with 1 S at 2.04 Å and 1 Ga at 2.27 Å. From it, that site's other neighbours are 4 S at 3.15, 3.59, 3.79 and 3.84 Å. One Ga lies 0.63 Å along the normal and 0.15 Å sideways from a site of Sn, with 4 S at 2.27 (×3) and 2.29 Å. One H lies 0.89 Å beyond the sheet's outer plane of atoms, leaning from its nearest atom, with 1 S at 1.35 Å. A site of S is empty, and around it Sn–Sn is 4.14 Å, against 3.66 Å in the perfect sheet. The two sites are 2.56 Å apart. The sheet bends by 0.2 Å across the cell. The Ga and the H are 4.91 Å apart.", "Bader_charges_e": ["S -0.40", "Ga +1.33", "H +0.05"], "one_electron_levels_in_the_gap_eV": {"HSE06": ["0.12: filled, 91% on S, 7% on Sn"], "r²SCAN+rVV10 with spin–orbit coupling": ["0.11 (×2): filled"]}, "charge_correction_eV": 2.43, "nearest_atoms": ["S 0.73 0.98 1.66", "Ga 0.30 0.70 -0.55", "H -3.02 -1.26 2.49", "S -1.96 -0.64 1.93", "S 0.38 2.99 1.67", "S -1.66 1.64 -1.21", "S 0.12 -1.47 -1.24", "S 2.03 1.77 -1.59", "S -3.57 -3.71 1.57", "S -5.43 -0.46 1.58", "Sn 1.96 -2.79 -0.16", "Sn -1.74 -2.61 0.23", "Sn 4.00 0.81 -0.32", "Sn -3.56 0.61 0.24", "S 3.68 -1.43 -1.43", "S 5.55 -0.34 1.32", "S 3.75 -3.53 1.41", "Sn -5.38 -2.56 0.09", "S 3.88 2.71 1.30", "S 0.23 -3.61 1.50", "Sn 2.06 3.91 -0.07", "Sn -1.67 3.81 0.13", "S -3.46 -1.46 -1.24"], "next_states_found": [{"higher_by_eV": {"HSE06": 0.46}, "net_spin_μB": 0, "structure": "One Ga lies 0.90 Å along the normal and 0.70 Å sideways from a site of Sn, with 4 S at 2.23, 2.26, 2.29 and 2.31 Å. From it, that site's other neighbours are 2 S at 3.14 and 3.84 Å. One H lies 1.12 Å beyond the sheet's outer plane of atoms, leaning from its nearest atom, with 1 S at 1.35 Å. Of the host's atoms, these have drawn together: S–S from 3.59 to 2.10 Å. The sheet bends by 0.4 Å across the cell. The Ga and the H are 5.12 Å apart."}]}, {"charge": 1, "method": "HSE06", "net_spin_μB": 1, "structure": "One Ga lies 0.66 Å along the normal and 0.44 Å sideways from a site of Sn, with 4 S at 2.29 (×2), 2.31 and 2.33 Å. From it, that site's other neighbours are 2 S at 3.10 and 3.49 Å. One H lies 1.04 Å beyond the sheet's outer plane of atoms, leaning from its nearest atom, with 1 S at 1.35 Å. Around a taken site of Sn, S–S has closed from 3.59 to 3.07 Å. The sheet bends by 0.2 Å across the cell. The Ga and the H are 4.81 Å apart.", "largest_moments_μB": ["S 0.62", "S 0.30"], "Bader_charges_e": ["Ga +1.35", "H +0.05"], "one_electron_levels_in_the_gap_eV": {"HSE06": ["1.43: down, empty, 94% on S"], "r²SCAN+rVV10 with spin–orbit coupling": ["0.50: empty"]}, "charge_correction_eV": 0.63, "nearest_atoms": ["Ga 1.56 0.83 -0.68", "H -1.56 -0.83 2.58", "S -0.73 -0.15 1.76", "S -0.44 1.97 -0.96", "S 2.83 0.08 1.13", "S 3.09 2.14 -1.73", "S 1.10 -1.21 -1.60", "S 1.17 3.12 1.38", "S -2.49 -3.25 1.49", "Sn -0.67 -2.20 0.02", "Sn -2.53 1.01 0.31", "S -4.39 -0.07 1.62", "Sn 4.85 1.03 -0.17", "Sn 3.00 -2.17 -0.12", "Sn 2.99 4.20 -0.15", "Sn -0.67 4.33 0.20", "S 1.19 -3.19 1.40", "S 4.83 -1.11 -1.57", "Sn -4.34 -2.16 0.10", "S -2.48 -1.00 -1.28"], "next_states_found": [{"higher_by_eV": {"HSE06": 0.08}, "net_spin_μB": 1, "structure": "One Ga lies 0.74 Å along the normal and 0.37 Å sideways from a site of Sn, with 4 S at 2.28 (×2), 2.30 and 2.35 Å. From it, that site's other neighbours are 2 S at 3.45 and 3.76 Å. One H lies 1.67 Å along the normal and 1.14 Å sideways from a site of Sn, with 1 S at 1.35 Å. The sheet bends by 0.2 Å across the cell. The Ga and the H are 2.84 Å apart."}, {"higher_by_eV": {"HSE06": 0.12}, "net_spin_μB": 1, "structure": "One S lies 1.57 Å along the normal and 0.64 Å sideways from a site of Sn, with 1 S at 2.04 Å and 1 Ga at 2.28 Å. From it, that site's other neighbours are 4 S at 3.12, 3.59, 3.77 and 3.84 Å. One Ga lies 0.68 Å along the normal and 0.20 Å sideways from a site of Sn, with 4 S at 2.25 and 2.28 (×3) Å. One H lies 0.84 Å beyond the sheet's outer plane of atoms, leaning from its nearest atom, with 1 S at 1.35 Å. A site of S is empty, and around it Sn–Sn is 3.95 Å, against 3.66 Å in the perfect sheet. The two sites are 2.56 Å apart. The sheet bends by 0.1 Å across the cell. The Ga and the H are 4.93 Å apart."}]}, {"charge": 0, "method": "HSE06", "net_spin_μB": 0, "structure": "One Ga lies 0.28 Å along the normal and 0.30 Å sideways from a site of Sn, with 5 S at 2.31, 2.43 (×2) and 2.47 (×2) Å. From it, that site's other neighbours are 1 S at 3.25 Å. One H lies 1.04 Å beyond the sheet's outer plane of atoms, leaning from its nearest atom, with 1 S at 1.35 Å. The Ga and the H are 4.58 Å apart.", "Bader_charges_e": ["Ga +1.38", "H +0.04"], "one_electron_levels_in_the_gap_eV": {"HSE06": ["0.09: filled, 92% on S, 5% on Sn"], "r²SCAN+rVV10 with spin–orbit coupling": ["0.10 (×2): filled"]}, "nearest_atoms": ["Ga 1.57 0.90 -0.25", "H -1.57 -0.90 2.56", "S -0.66 -0.38 1.73", "S 3.22 1.85 -1.57", "S -0.48 1.69 -1.30", "S 1.23 -1.26 -1.30", "S 1.37 2.76 1.36", "S 3.08 -0.20 1.36", "S -4.23 -0.31 1.51", "S -2.38 -3.51 1.51", "Sn -2.38 0.76 0.09", "Sn -0.53 -2.44 0.09", "Sn 4.98 0.76 -0.04", "Sn 3.15 3.92 -0.04", "Sn -0.48 3.87 0.04", "Sn 3.12 -2.35 0.03", "Sn -4.20 -2.43 0.06"], "next_states_found": [{"higher_by_eV": {"HSE06": 0.07}, "net_spin_μB": 0, "structure": "One Ga lies 0.35 Å along the normal and 0.29 Å sideways from a site of Sn, with 5 S at 2.31, 2.42 (×2) and 2.49 (×2) Å. From it, that site's other neighbours are 1 S at 3.57 Å. One H lies 1.77 Å along the normal and 1.17 Å sideways from a site of Sn, with 1 S at 1.35 Å. The Ga and the H are 2.62 Å apart."}, {"higher_by_eV": {"HSE06": 0.5}, "net_spin_μB": 0, "structure": "One Ga lies 0.07 Å sideways from a site of Sn, with 6 S at 2.48 (×3) and 2.53 (×3) Å. One H lies 1.13 Å beyond the sheet's outer plane of atoms, leaning from its nearest atom, with 1 S at 1.35 Å. Of the host's atoms, these have drawn apart: S–Sn from 2.56 to 3.13 Å. The Ga and the H are 4.14 Å apart."}]}, {"charge": -1, "method": "HSE06", "net_spin_μB": 1, "structure": "One Ga lies on a site of Sn, with 6 S at 2.49 (×4) and 2.52 (×2) Å. One H lies 0.89 Å beyond the sheet's outer plane of atoms, leaning from its nearest atom, with 1 S at 1.36 Å. The Ga and the H are 3.73 Å apart.", "largest_moments_μB": ["Sn 0.24", "S 0.12", "S 0.12", "S 0.11", "S 0.11"], "Bader_charges_e": ["Ga +1.42", "H +0.05"], "one_electron_levels_in_the_gap_eV": {"HSE06": ["0.13 (×2): up, filled, 92% on S, 5% on Sn", "1.80: up, filled, 65% on S, 32% on Sn", "0.14 (×2): down, filled, 92% on S, 5% on Sn"], "r²SCAN+rVV10 with spin–orbit coupling": ["0.16 (×4): filled", "1.66: filled"]}, "charge_correction_eV": 0.58, "nearest_atoms": ["Ga 1.25 -0.72 -0.01", "H -1.25 0.72 2.36", "S -2.26 1.30 1.66", "S -0.55 0.32 -1.39", "S 3.02 -1.74 1.41", "S 3.02 0.32 -1.44", "S 1.23 -2.77 -1.44", "S 1.27 1.34 1.42", "S -0.53 -1.77 1.42", "Sn -0.51 2.42 0.00", "Sn -2.35 -0.77 0.00", "Sn 3.03 -3.83 -0.02", "Sn 4.83 -0.71 -0.02", "Sn 3.06 2.41 -0.02", "Sn -0.55 -3.85 -0.02"]}, {"charge": -2, "method": "HSE06", "net_spin_μB": 0, "structure": "One Ga lies on a site of Sn, with 6 S at 2.46, 2.51 (×3) and 2.52 (×2) Å. One H lies 0.75 Å beyond the sheet's outer plane of atoms, leaning from its nearest atom, with 1 S at 1.37 Å. The sheet bends by 0.1 Å across the cell. The Ga and the H are 3.46 Å apart.", "Bader_charges_e": ["Ga +1.42", "H +0.03"], "one_electron_levels_in_the_gap_eV": {"HSE06": ["0.12: filled, 92% on S, 6% on Sn", "0.17: filled, 92% on S, 6% on Sn", "1.65: filled, 66% on S, 32% on Sn"], "r²SCAN+rVV10 with spin–orbit coupling": ["0.17 (×4): filled", "1.58 (×2): filled"]}, "charge_correction_eV": 2.33, "nearest_atoms": ["Ga 1.13 -0.65 -0.05", "H -1.13 0.65 2.23", "S -2.24 1.29 1.74", "S -0.66 0.38 -1.39", "S 2.92 -1.68 1.36", "S 1.19 1.40 1.39", "S -0.62 -1.73 1.40", "S 1.13 -2.71 -1.48", "S 2.92 0.38 -1.49", "Sn -2.48 -0.71 0.01", "Sn -0.63 2.50 0.00", "Sn 2.93 -3.77 -0.06", "Sn 4.72 -0.65 -0.07", "Sn -0.66 -3.79 -0.05", "Sn 2.96 2.47 -0.05"], "next_states_found": [{"higher_by_eV": {"HSE06": 0.06}, "net_spin_μB": 0, "structure": "One Ga lies 0.09 Å sideways from a site of Sn, with 6 S at 2.39, 2.47, 2.50 (×2), 2.52 and 2.63 Å. One H lies 0.75 Å beyond the sheet's outer plane of atoms, leaning from its nearest atom, with 1 S at 1.36 Å. The Ga and the H are 2.97 Å apart."}]}], "lowest_neutral_shapes_of_the_search": [{"method": "r²SCAN+rVV10, roughly, in the small cell", "above_the_lowest_eV": 0.0, "net_spin_μB": 0, "structure": "One Ga lies 0.28 Å along the normal and 0.29 Å sideways from a site of Sn, with 5 S at 2.31, 2.44 (×2) and 2.47 (×2) Å. From it, that site's other neighbours are 1 S at 3.21 Å. One H lies 1.01 Å beyond the sheet's outer plane of atoms, leaning from its nearest atom, with 1 S at 1.35 Å. The Ga and the H are 4.56 Å apart."}, {"method": "r²SCAN+rVV10, roughly, in the small cell", "above_the_lowest_eV": 0.07, "net_spin_μB": 0, "structure": "One Ga lies 0.36 Å along the normal and 0.29 Å sideways from a site of Sn, with 5 S at 2.30, 2.42 (×2) and 2.50 (×2) Å. From it, that site's other neighbours are 1 S at 3.54 Å. One H lies 1.75 Å along the normal and 1.14 Å sideways from a site of Sn, with 1 S at 1.35 Å. The Ga and the H are 2.56 Å apart."}, {"method": "r²SCAN+rVV10, roughly, in the small cell", "above_the_lowest_eV": 0.48, "net_spin_μB": 0, "structure": "One Ga lies on a site of Sn, with 6 S at 2.48 (×2), 2.50 (×2) and 2.53 (×2) Å. One H lies 1.09 Å beyond the sheet's outer plane of atoms, leaning from its nearest atom, with 1 S at 1.35 Å. Of the host's atoms, these have drawn apart: S–Sn from 2.57 to 3.12 Å. The Ga and the H are 4.06 Å apart."}], "run_times": ["r²SCAN+rVV10 single point in our DFT code (36 atoms): 12 s on 4 vCPUs (AMD EPYC).", "r²SCAN+rVV10 rough relaxations of the search, up to eight in turn, in our DFT code, 19 runs (37 atoms): 35 to 734 s each on 4 vCPUs (AMD EPYC 9755).", "relaxations with a learned potential, and not DFT (37 atoms): 10 s on one shared H100.", "r²SCAN+rVV10 single point in our DFT code, 7 runs (108 to 109 atoms): 35 to 162 s each on 16 vCPUs (AMD EPYC, AMD EPYC 9755).", "r²SCAN+rVV10 relaxation in our DFT code, 17 runs (109 atoms): 142 to 457 s each on 16 vCPUs (AMD EPYC 9755, Intel Xeon 6975P-C).", "HSE06 single point in our DFT code (108 atoms): 15 s on one H200.", "HSE06 relaxation in our DFT code, 14 runs (109 atoms): 15 to 40 s each on one H100.", "HSE06 search for a lower electronic state in our DFT code, 8 runs (109 atoms): 35 to 52 s each on one H100.", "r²SCAN+rVV10 search for a lower electronic state in our DFT code, 7 runs (109 atoms): 211 to 399 s each on 16 vCPUs (AMD EPYC 9755).", "screened hybrid single point in our DFT code (108 atoms): 28 s on one H200.", "screened hybrid single point with a search for a lower electronic state in our DFT code, 5 runs (109 atoms): 45 to 116 s each on one H100.", "rev-vdW-DF2 single point in our DFT code (108 atoms): 37 s on 16 vCPUs (AMD EPYC).", "rev-vdW-DF2 relaxation with a search for a lower electronic state in our DFT code, 5 runs (109 atoms): 132 to 441 s each on 16 vCPUs (AMD EPYC 9755, Intel Xeon 6975P-C).", "r²SCAN+rVV10 spin–orbit single point in our DFT code (108 atoms): 14 s on one H200.", "r²SCAN+rVV10 spin–orbit single point with a search for a lower electronic state in our DFT code, 5 runs (109 atoms): 13 to 37 s each on one H100."]}